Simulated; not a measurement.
{"formula": "KPbScBr6", "space_group": "P-31c", "property": "Bader charges", "method": {"name": "r²SCAN+rVV10, with Bader's analysis of the density", "program": "our DFT code", "known_error": "In our tests on over 100 crystals, our DFT code's and VASP's mean charges of an element differed by 0.01 e in the median, and by about 0.3 e at most, in perchlorates, where our DFT code's match a calculation with all the electrons."}, "notes": ["A Bader charge is not an oxidation state: in a salt it's usually smaller, and in an alloy it also counts how the atoms share the space.", "Our own script averages the atoms' charges, and gives any maximum of the density on a bond between two like atoms of a non-metal or metalloid to those atoms.", "The values leave out spin–orbit coupling.", "The remaining notes are on the crystal's structure and ground state.", "The gap of a halide in r²SCAN+rVV10 is typically 25 to 35% too narrow, by our tests.", "With spin–orbit coupling a gap in r²SCAN+rVV10 is usually too narrow, so it needn't be nearer the real one than the gap without."], "structure": {"cell": {"a": 7.404, "c": 13.211}, "sites": [["K", "2b", 0, 0, 0], ["Pb", "2c", "1/3", "2/3", 0.25], ["Sc", "2d", "2/3", "1/3", 0.25], ["Br", "12i", 0.0366, 0.3835, 0.6317]], "relaxed_in": "r²SCAN+rVV10", "starting_structure": "a calculated one from the Alexandria database"}, "values": {"mean_charges_e": {"K": 0.86, "Pb": 1.22, "Sc": 1.93, "Br": -0.67}, "mean_basin_volumes_Å3": {"K": 22.1, "Pb": 25.5, "Sc": 10.4, "Br": 41.5}}, "ground_state": {"method": "r²SCAN+rVV10", "program": "our DFT code", "energy_above_hull_meV_per_atom": 29, "magnetic_order": "none"}, "notes_on_the_results": {"notes": ["The basins leave out 2% of the cell, where the density is under 0.001 electrons per bohr³."]}, "run_times": {"this_property": ["Our DFT code, r²SCAN+rVV10 single point with Bader charges (18 atoms, 75 k-points): 13 s on 16 vCPUs (Intel Xeon)."]}}